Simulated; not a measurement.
{"formula": "Fr2LiAmBr6", "space_group": "Fm-3m", "property": "orbital make-up of the electronic states", "method": {"name": "r²SCAN+rVV10, with Löwdin's projections of the states", "program": "our DFT code", "known_error": "In our tests on 61 crystals, our DFT code and VASP agreed within 0.05 eV on a centre and 1 point on a share nine times in ten, but another choice of orbitals often changes a share by 10 to 60% of itself, and typically moves a centre by 0.1 eV, or by 0.3 for an early metal's d and 0.7 for a metal's p."}, "notes": ["Our DFT code projects the states on free atoms' orbitals, made orthogonal by Löwdin's method, and our own script averages over energy, so counts and shares are approximate.", "A shell's centre is the mean energy of the middle 80% of its filled states, over all its element's atoms, and its marks are the means around their 10% and 90% points. Its count includes its share of the bonds, so a formally empty shell has one too.", "Energies are from the valence-band top, and states are counted down to −12 eV, or −17 for Am 6d and Br 4p. A shell may have gaps between its marks, so its centre is a mean and needn't be a level. Weight in a distant band can pull a mark far out, and the centre too.", "In reality the 5f states of Am are much changed by spin–orbit coupling and by correlation, which are left out, so their figures are only a rough guide.", "The shares of the highest filled and the lowest empty state are means over any states that are degenerate with them. Those within 0.3 eV can differ, since a flatter band nearby can outweigh that state.", "The rest of the states lies in shells that aren't named, such as most elements' outer s, or in no orbital, as between the atoms. Most metals' empty p shells aren't projected on, so their neighbours' counts and shares take in part of that weight.", "The d shell of Am is wide enough to take in part of the neighbours' states, so its weight in the filled states can be too high.", "These states are calculated without spin–orbit coupling, which would split Br 4p.", "The remaining notes are on the crystal's structure and ground state.", "Nearly all the compounds of Am and Fr from which the hull is built are copies of like elements' compounds, so a missing competing phase is likelier than usual.", "A partly filled 5f shell has several states in r²SCAN, and a calculation can end in one that is up to 0.1 eV per atom above the lowest, with another gap and another ranking of the magnetic orders. In our tests against measurement, r²SCAN bound trivalent americium too weakly, by about 0.8 eV for each Am atom, and tetravalent by 0.4. So it can make americium divalent where it really isn't.", "The ground state's moments on americium are the spins alone, without the orbital moments that spin–orbit coupling brings. In trivalent americium, the usual kind, the orbital moment cancels the spin, so americium may really have no moment.", "r²SCAN puts the filled 5f levels of americium too high and the empty ones too low, so the real gap may be much wider than r²SCAN's, as it was by 1.5 to 2 eV in our tests of three dioxides.", "r²SCAN+rVV10 can choose the wrong magnetic order, or give one to a crystal that really has none."], "caution": "The crystal's structure or ground state is in some doubt; see the notes after the results.", "values": {"filled_shells": {"Am 6d": {"electrons_per_atom": 2.0, "centre_eV": null, "lower_mark_eV": null, "upper_mark_eV": -1.9}, "Am 5f": {"electrons_per_atom": 6.3, "centre_eV": -0.77, "lower_mark_eV": -1.9, "upper_mark_eV": -0.1}, "Br 4p": {"electrons_per_atom": 5.5, "centre_eV": -2.01, "lower_mark_eV": -3.2, "upper_mark_eV": -1.1}}, "shares_within_0.3_eV_of_the_valence_band_top_percent": {"Am 5f": 74, "Br 4p": 24, "the rest": 1}, "shares_within_0.3_eV_of_the_conduction_band_bottom_percent": {"Am 5f": 83, "Br 4p": 16, "the rest": 1}, "shares_of_the_highest_filled_state_percent": {"Am 5f": 64, "Br 4p": 35, "the rest": 1}, "shares_of_the_lowest_empty_state_percent": {"Am 5f": 91, "Br 4p": 7, "the rest": 2}, "other_spins_edge_below_the_valence_band_top_eV": 0.88, "other_spins_edge_above_the_conduction_band_bottom_eV": 2.68, "top_and_bottom_have_opposite_spins": false}, "structure": {"cell": {"a": 11.124}, "sites": [["Fr", "8c", 0.25, 0.25, 0.25], ["Li", "4a", 0, 0, 0], ["Am", "4b", 0.5, 0.5, 0.5], ["Br", "24e", 0.2444, 0, 0]], "relaxed_in": "r²SCAN+rVV10", "starting_structure": "a guess, made by putting other elements into another crystal's structure, with its cell estimated from like compounds, by learned potentials and a fit to DFT's volumes"}, "ground_state": {"method": "r²SCAN+rVV10", "program": "our DFT code", "energy_above_hull_meV_per_atom": 0, "magnetic_order": "ferromagnetic", "kind_of_order_is_decided_in_this_method": false}, "notes_on_the_results": {"notes": ["Part of Am 6d lies far down, among the s bands, which pull its lower mark down to −14.2 eV, and can pull its centre too, which comes out at −4.79 eV, so neither is given as a value.", "The remaining notes are on the crystal's structure and ground state.", "A distortion to a lower symmetry strains the crystal by up to 0.9% and shifts atoms by up to 0.02 Å, which is averaged out in the structure that is given."]}, "run_times": {"this_property": ["Our DFT code, r²SCAN+rVV10 single point with density of states (10 atoms, 5×5×5 k-mesh, 9×9×9 k-mesh for the density of states, spin-polarised): 55 s on 16 vCPUs (Intel Xeon)."]}}